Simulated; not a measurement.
{"series": "The B step (close-packed, with a triangular microfacet) on Rh(111)", "what_changes": "the terraces' width", "about": "These values are gathered from the members' own records, and the series may have further members that aren't given here. A pair of members is compared in the methods that have both. The methods disagree on it if two put it in opposite orders, each by more than any stated margin, and it's otherwise too close to tell if one is within that margin. Signs are counted likewise. A percentage is null where the mean size is within the margin. Agreement between methods doesn't show that they're right.", "quantities": [{"quantity": "the step's energy, in meV/Å", "methods_and_checks": ["Single points in VASP on PBEsol's structures, each stretched to the method's own bulk lattice, at 0 K and with no reconstruction. The slabs are about 18 Å thick, with 0.3 eV of smearing. The method missed our check against 13 measured step energies: r²SCAN+rVV10 was within 20% on Cu, Ag, Pt and Pb, but far off on TiN(111) and Nb(110). Its dipoles were 28% and 76% under two measured ones."], "members": [{"member": "5.4 Å, on (331)", "r²SCAN+rVV10": 196.3, "PBEsol": 200.7, "RPBE": 152.3, "LDA": 214.3}, {"member": "7.7 Å, on (221)", "note": "In r²SCAN+rVV10, spin lowers the thinner slab by 11 meV for each period of step, so that method's values, which are without spin, aren't of its lowest state. The other methods weren't tried with spin.", "r²SCAN+rVV10": 187.3, "PBEsol": 193.7, "RPBE": 146.0, "LDA": 207.4}, {"member": "10.0 Å, on (553)", "note": "In r²SCAN+rVV10, spin lowers the thinner slab by 7 meV for each period of step, so that method's values, which are without spin, aren't of its lowest state. The other methods weren't tried with spin.", "r²SCAN+rVV10": 191.2, "PBEsol": 196.3, "RPBE": 148.8, "LDA": 209.9}, {"member": "14.6 Å, on (775)", "note": "In r²SCAN+rVV10, spin lowers the thinner slab by 5 meV for each period of step, so that method's values, which are without spin, aren't of its lowest state. The other methods weren't tried with spin.", "r²SCAN+rVV10": 191.3, "PBEsol": 195.4, "RPBE": 148.1, "LDA": 208.7}], "agreement": {"margin": 3.0, "all methods": {"on_each_member's_sign": {"agree": 4, "disagree": 0}, "on_each_pair's_order": {"agree": 3, "disagree": 0, "too_close_to_tell": 3}}, "PBEsol against r²SCAN+rVV10": {"on_each_member's_sign": {"agree": 4, "disagree": 0}, "on_each_pair's_order": {"agree": 3, "disagree": 0, "too_close_to_tell": 3}, "mean_difference": 5.0, "mean_absolute_difference_as_percent_of_the_mean_size": 2.6, "mean_absolute_difference_in_changes_between_members_as_percent_of_their_mean_size": 28.0}, "RPBE against r²SCAN+rVV10": {"on_each_member's_sign": {"agree": 4, "disagree": 0}, "on_each_pair's_order": {"agree": 3, "disagree": 0, "too_close_to_tell": 3}, "mean_difference": -42.7, "mean_absolute_difference_as_percent_of_the_mean_size": 22.3, "mean_absolute_difference_in_changes_between_members_as_percent_of_their_mean_size": 32.8}, "LDA against r²SCAN+rVV10": {"on_each_member's_sign": {"agree": 4, "disagree": 0}, "on_each_pair's_order": {"agree": 3, "disagree": 0, "too_close_to_tell": 3}, "mean_difference": 18.5, "mean_absolute_difference_as_percent_of_the_mean_size": 9.7, "mean_absolute_difference_in_changes_between_members_as_percent_of_their_mean_size": 32.5}}}, {"quantity": "the step's dipole, in debye for each period", "methods_and_checks": ["Single points in VASP on PBEsol's structures, each stretched to the method's own bulk lattice, at 0 K and with no reconstruction. The slabs are about 18 Å thick, with 0.3 eV of smearing. The method missed our check against 13 measured step energies: r²SCAN+rVV10 was within 20% on Cu, Ag, Pt and Pb, but far off on TiN(111) and Nb(110). Its dipoles were 28% and 76% under two measured ones."], "members": [{"member": "5.4 Å, on (331)", "r²SCAN+rVV10": 0.175, "PBEsol": 0.173, "RPBE": 0.164, "LDA": 0.167}, {"member": "7.7 Å, on (221)", "note": "In r²SCAN+rVV10, spin lowers the thinner slab by 11 meV for each period of step, so that method's values, which are without spin, aren't of its lowest state. The other methods weren't tried with spin.", "r²SCAN+rVV10": 0.201, "PBEsol": 0.196, "RPBE": 0.182, "LDA": 0.191}, {"member": "10.0 Å, on (553)", "note": "In r²SCAN+rVV10, spin lowers the thinner slab by 7 meV for each period of step, so that method's values, which are without spin, aren't of its lowest state. The other methods weren't tried with spin.", "r²SCAN+rVV10": 0.208, "PBEsol": 0.2, "RPBE": 0.187, "LDA": 0.194}, {"member": "14.6 Å, on (775)", "note": "In r²SCAN+rVV10, spin lowers the thinner slab by 5 meV for each period of step, so that method's values, which are without spin, aren't of its lowest state. The other methods weren't tried with spin.", "r²SCAN+rVV10": 0.199, "PBEsol": 0.193, "RPBE": 0.179, "LDA": 0.188}], "agreement": {"margin": 0.02, "all methods": {"on_each_member's_sign": {"agree": 4, "disagree": 0}, "on_each_pair's_order": {"agree": 1, "disagree": 0, "too_close_to_tell": 5}}, "PBEsol against r²SCAN+rVV10": {"on_each_member's_sign": {"agree": 4, "disagree": 0}, "on_each_pair's_order": {"agree": 2, "disagree": 0, "too_close_to_tell": 4}, "mean_difference": -0.00525, "mean_absolute_difference_as_percent_of_the_mean_size": 2.7, "mean_absolute_difference_in_changes_between_members_as_percent_of_their_mean_size": null}, "RPBE against r²SCAN+rVV10": {"on_each_member's_sign": {"agree": 4, "disagree": 0}, "on_each_pair's_order": {"agree": 1, "disagree": 0, "too_close_to_tell": 5}, "mean_difference": -0.0178, "mean_absolute_difference_as_percent_of_the_mean_size": 9.1, "mean_absolute_difference_in_changes_between_members_as_percent_of_their_mean_size": null}, "LDA against r²SCAN+rVV10": {"on_each_member's_sign": {"agree": 4, "disagree": 0}, "on_each_pair's_order": {"agree": 3, "disagree": 0, "too_close_to_tell": 3}, "mean_difference": -0.0107, "mean_absolute_difference_as_percent_of_the_mean_size": 5.5, "mean_absolute_difference_in_changes_between_members_as_percent_of_their_mean_size": null}}}]}